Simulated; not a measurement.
{"formula": "LiBeBr3", "space_group": "P2_1/m", "property": "spin–orbit splittings at the band edges", "method": {"name": "r²SCAN with spin–orbit coupling", "program": "dft", "known_error": "In our tests on 11 semiconductors with no atom heavier than tellurium, r²SCAN's split-off energies were typically 5% under the measured ones (in Carrier and Wei, arXiv:cond-mat/0403409), while its gaps are usually too narrow, and its spin splittings have had only one test against measurement (Sakano et al., arXiv:1205.3005)."}, "notes": ["The bands, and so the gap, were made self-consistent with spin–orbit coupling, with no atom moved.", "The crystal has an inversion, which with time reversal keeps every level twofold, so no band's spins are split.", "Coordinates of k are in the reciprocal axes of the conventional cell.", "The remaining notes are on the crystal's structure and ground state.", "The gap of a halide in r²SCAN+rVV10 is typically 25 to 35% too narrow, by our tests."], "caution": "The crystal's structure or ground state is in some doubt; see the notes after the results.", "structure": {"cell": {"a": 7.2, "b": 3.667, "c": 9.161, "beta": 99.63}, "sites": [["Li", "2e", 0.1812, 0.25, 0.1471], ["Be", "2e", 0.2972, 0.25, 0.7003], ["Br", "2e", 0.0837, 0.25, 0.8465], ["Br", "2e", 0.5727, 0.25, 0.8326], ["Br", "2e", 0.7452, 0.25, 0.443]], "relaxed_in": "r²SCAN+rVV10", "starting_structure": "a calculated one from the Alexandria database"}, "values": {"r²SCAN_gap_without_the_coupling_eV": 5.37, "r²SCAN_gap_with_the_coupling_eV": 5.29, "valence_top_at": "near k = (0.46, 0, −0.46)", "conduction_bottom_at": "Γ", "valence_spin_splitting_meV": 0, "valence_spin_splitting_coefficient_α_eV_Å": 0, "conduction_spin_splitting_meV": 0, "conduction_spin_splitting_coefficient_α_eV_Å": 0}, "ground_state": {"method": "r²SCAN+rVV10", "program": "dft", "energy_above_hull_meV_per_atom": 45, "magnetic_order": "none"}, "notes_on_the_results": {"notes": ["Without the coupling, the valence edge at the zone-boundary point k = (0.5, 0, −0.5) has three levels within 229 meV. With it, the second pair of levels there lies 180 meV lower than the first, and the third 312 meV lower. The closest fit to one threefold level has a split-off energy of 158 meV. That doesn't count as a value, since without the coupling another level lies only 44 meV beyond them, and may be among those pairs.", "Without the coupling, the conduction edge isn't a threefold level that lies clear of the other bands, so it gets no split-off energy.", "The remaining notes are on the crystal's structure and ground state.", "The crystal's relaxation moved far from the starting structure."]}, "run_times": {"this_property": ["r²SCAN single point, 2 runs (10 atoms): 9 s (40 k-points) and 15 s (168 k-points) on 4 vCPUs (Intel Xeon).", "r²SCAN single point with band energies (10 atoms, 40 k-points, bands at 109 k-points): 3 s on 16 vCPUs (AMD EPYC).", "r²SCAN single point with band energies (10 atoms, 40 k-points, bands at 30 k-points): 11 s on 4 vCPUs (Intel Xeon).", "r²SCAN+SOC single point with band energies (10 atoms, 40 k-points, with a search for the band edges over many further k-points): 9 s on 16 vCPUs (Intel Xeon).", "Together these used 5.5 vCPU-minutes."]}}